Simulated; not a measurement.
{"formula": "Y5Al2Sb", "space_group": "I4/mcm", "property": "plasma frequency and Fermi velocity", "method": {"name": "r²SCAN", "program": "The DFT code and BoltzTraP2 26.3.1", "known_error": "In our tests on 28 metals, its plasma frequencies missed the measured ones by 13% in the median and were mostly too high, most of all in the magnets Fe and FeSn, at 1.7 and 2.6 times the measured."}, "notes": ["BoltzTraP2 interpolated the bands from 851 irreducible k-points. The sums over the Fermi surface are at 300 K, without spin–orbit coupling. The plasma frequency is Drude's, unscreened. All electrons are taken to have one mean free path λ, which isn't calculated. Correlations that make electrons heavier are left out.", "These are the figures of the magnetic order that is given, and can change much with that order."], "caution": "The crystal's structure or ground state is in some doubt; see the notes after the results.", "structure": {"cell": {"a": 7.991, "c": 13.643}, "sites": [["Y", "4c", 0, 0, 0], ["Y", "16l", 0.163, 0.663, 0.1463], ["Al", "8h", 0.3738, 0.8738, 0], ["Sb", "4a", 0, 0, 0.25]], "relaxed_in": "r²SCAN", "starting_structure": "a calculated one from the Alexandria database"}, "values": {"plasma_frequency_eV": 1.85, "rms_fermi_velocity_1e5_m_per_s": 2.01, "resistivity_times_mean_free_path_1e-16_ohm_m2": 32.2, "lowest_plasma_frequency_eV": 1.76, "highest_plasma_frequency_eV": 1.89, "resistivity_times_mean_free_path_along_best_axis_1e-16_ohm_m2": 32.0, "resistivity_times_mean_free_path_along_worst_axis_1e-16_ohm_m2": 32.7, "spin_polarisation_of_current_percent": 27}, "ground_state": {"method": "r²SCAN", "program": "dft", "energy_above_hull_meV_per_atom": 21, "magnetic_order": "ferromagnetic", "kind_of_order_is_decided_in_this_method": false}, "notes_on_the_results": {"notes": ["The plasma frequency is 1.89 eV in the ab plane and 1.76 along c, with a root mean square of 1.85.", "The resistivity times λ is 32.0 × 10⁻¹⁶ Ω m² in the ab plane and 32.7 along c, with a harmonic mean of 32.2.", "The mean plasma frequency is 1.47 eV for the majority spin and 1.12 eV for the minority spin, which add in squares. In these sums the two spins have 0.69 and 0.20 states per eV and atom, with root-mean-square velocities of 1.81 and 2.56 × 10⁵ m/s. With one relaxation time, the current's spin polarisation is 27%, in favour of the majority spin.", "The remaining notes are on the crystal's structure and ground state.", "The crystal lies 21 meV per atom above another structure of this formula, one from our own calculations in space group Cmcm.", "The magnetic order is undecided, since the lowest states are too close to rank with confidence. DFT often gives a metal weak moments that the real one lacks, so this one's may not be real."]}, "run_times": {"this_property": ["r²SCAN single point with band energies, 10 runs (16 atoms, 200 k-points, spin-polarised): from 36 s (bands at 27 k-points) to 89 s (bands at 320 k-points) on 16 vCPUs (AMD EPYC), summing to 12 min.", "BoltzTraP2, band interpolation and Boltzmann transport, 5 runs (16 atoms, 21 bands): from 5 s (27 irreducible k-points) to 16 s (851 irreducible k-points) on 4 vCPUs (AMD EPYC), summing to 41 s.", "Together these used 3.1 vCPU-hours."]}}